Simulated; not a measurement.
{"formula": "BaTh2S5", "space_group": "P2_1/c", "property": "band gap", "method": {"name": "HSE06, without phonons or spin–orbit coupling, but for the values that name the coupling", "program": "dft", "known_error": "In our tests on 150 semiconductors to which it gave 1 to 4 eV, HSE06 missed the measured gap by 0.3 eV on average, and was up to about 1 eV too narrow in ionic ones."}, "notes": ["The change that spin–orbit coupling makes to the gap is from HSE06 made self-consistent with it.", "In our tests on 16 gaps under 4 eV, HSE06 with the coupling was 0.2 eV narrower than measured on average, and it can be 1 eV narrower in an ionic crystal."], "structure": {"cell": {"a": 8.628, "b": 7.648, "c": 12.095, "beta": 90.34}, "sites": [["Ba", "4e", 0.0093, 0.0509, 0.3319], ["Th", "4e", 0.252, 0.5695, 0.491], ["Th", "4e", 0.4983, 0.5213, 0.1784], ["S", "4e", 0.0374, 0.1764, 0.0778], ["S", "4e", 0.2725, 0.6913, 0.7165], ["S", "4e", 0.2831, 0.1658, 0.812], ["S", "4e", 0.2882, 0.5474, 0.9981], ["S", "4e", 0.4593, 0.1608, 0.1003]], "relaxed_in": "r²SCAN+rVV10", "starting_structure": "a calculated one from the Materials Project"}, "values": {"band_gap_eV": 2.58, "gap_type": "direct", "valence_top_at": "Γ", "conduction_bottom_at": "Γ", "least_direct_gap_eV": 2.58, "band_gap_with_spin_orbit_eV": 2.52, "least_direct_gap_with_spin_orbit_eV": 2.52}, "ground_state": {"method": "r²SCAN+rVV10", "program": "dft", "energy_above_hull_meV_per_atom": 0, "band_gap_eV": 2.06, "band_gap_with_spin_orbit_eV": 2.03, "magnetic_order": "none"}, "run_times": {"this_property": ["HSE06 single point with band energies (32 atoms, 12 k-points, bands at 6 k-points): 59 s on 32 vCPUs (AMD EPYC).", "HSE06 single point (32 atoms, 8 k-points): 28 s on 32 vCPUs (AMD EPYC).", "HSE06+SOC single point (32 atoms, 8 k-points): 2.5 min on 32 vCPUs (AMD EPYC).", "Together these used 2.1 vCPU-hours."]}}